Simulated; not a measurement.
{"formula": "Cr2F5", "space_group": "C2/c", "property": "a calculation that gave no result", "of": {"calculation": "magnetocrystalline anisotropy", "settings": {"functional": "r2SCAN", "self-consistent": false}}, "method": {"name": "magnetocrystalline anisotropy, for the crystal as relaxed in r²SCAN+U (U = 1 eV on Cr)", "program": "dft"}, "notes": ["The remaining notes are on the crystal's structure and ground state.", "In our tests on five chlorides and bromides, the gap in r²SCAN with a U was up to 1.5 eV too narrow. We have tested no fluoride, whose gap may be several eV too narrow.", "r²SCAN+U can choose the wrong magnetic order, or give one to a crystal that really has none."], "caution": "The crystal's structure or ground state is in some doubt; see the notes after the results.", "structure": {"cell": {"a": 7.81, "b": 7.453, "c": 7.131, "beta": 120.56}, "sites": [["Cr", "4c", 0.25, 0.25, 0], ["Cr", "4d", 0.25, 0.25, 0.5], ["F", "4e", 0, 0.1838, 0.25], ["F", "8f", 0.1327, 0.223, 0.6787], ["F", "8f", 0.1808, 0.4957, 0.4602]], "relaxed_in": "r²SCAN+U (U = 1 eV on Cr)", "starting_structure": "a measured one from the Crystallography Open Database"}, "ground_state": {"method": "r²SCAN+U", "program": "dft", "energy_above_hull_meV_per_atom": 10, "magnetic_order": "antiferromagnetic"}, "notes_on_the_results": {"notes": ["The anisotropy is not settled, since the spins' response to spin–orbit coupling comes out unstable. An unstable response may be the method's fault, or the calculated collinear order may be no minimum.", "The remaining notes are on the crystal's structure and ground state.", "The lowest calculated mixture of competing phases rests on the fitted energy of Cr, with which that metal's compounds are usually off by 0.1 eV for each of its atoms, and seldom by over 0.3. Alloys and other metal-rich compounds of Cr are left out in r²SCAN+U, and one of them might lower the mixture.", "In rougher runs, whose k-points may differ, another magnetic order has nearly the lowest one's energy, and a gap in r²SCAN+U that is about 0.4 eV wider."]}, "run_times": {"this_calculation": ["r²SCAN single point with force-theorem magnetic anisotropy, stopped by an error, 3 runs (28 atoms, 36 k-points, spin-polarised): 27 to 41 s each on 16 vCPUs (AMD EPYC), summing to 95 s."]}}